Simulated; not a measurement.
{"material": "amorphous Co₈₀B₁₁Si₉", "nominal_atomic_percent": {"B": 11.0, "Co": 80.0, "Si": 9.0}, "how_its_cells_were_made": "The learned potential PET-OMat-S 1.0 cooled 4 melts of about 100 atoms (starting temperature 2500 to 2800 K) at 70 to 76 K/ps, with its pressure corrected to DFT's, to 45% of their starting temperature, and then to 300 K in a few ps. VASP, in r²SCAN at one k-point, with collinear spin from a ferromagnetic start, then relaxed each glass's atoms and volume at 0 K. So fast a quench leaves more disorder than a real glass has, and the composition may really crystallise or unmix.", "cell": "Number 3 of 4. One cell's values scatter about the glass's.", "atoms_in_the_cell": {"B": 11, "Co": 79, "Si": 9}, "structure": {"method": "A learned potential's quench, relaxed in r²SCAN by VASP.", "cubic_cell_side_angstrom": 10.078, "positions_angstrom": {"B": [[0.8, 9.25, 3.02], [5.72, 4.85, 3.61], [0.05, 2.39, 5.56], [5.0, 9.42, 2.52], [7.51, 2.92, 8.85], [3.31, 3.72, 5.84], [3.74, 2.27, 2.47], [0.86, 1.63, 0.69], [4.75, 5.79, 0.49], [5.88, 9.24, 0.99], [7.94, 0.6, 4.22]], "Co": [[6.54, 3.86, 5.21], [7.22, 8.01, 1.92], [4.04, 4.49, 9.12], [1.32, 6.57, 8.59], [0.27, 3.5, 3.62], [6.12, 1.57, 4.67], [8.21, 2.62, 3.78], [9.85, 0.26, 6.69], [4.6, 5.6, 5.31], [2.87, 5.28, 7.26], [4.63, 3.7, 1.24], [2.49, 3.77, 2.49], [3.59, 0.59, 8.24], [6.18, 0.02, 6.67], [7.77, 1.0, 8.3], [9.88, 7.44, 2.32], [1.24, 4.1, 8.85], [9.97, 5.9, 4.55], [2.75, 2.66, 0.2], [6.22, 5.53, 1.8], [0.58, 3.57, 1.15], [2.37, 5.06, 4.57], [1.78, 1.3, 6.41], [5.61, 6.17, 7.73], [9.63, 7.88, 7.32], [4.16, 8.14, 4.12], [7.92, 5.07, 3.56], [6.75, 0.65, 2.45], [4.72, 7.52, 1.73], [7.98, 6.41, 8.51], [0.12, 0.93, 4.28], [1.8, 1.34, 2.44], [2.86, 9.2, 2.3], [8.92, 4.33, 9.32], [4.96, 4.03, 7.01], [9.59, 2.72, 7.57], [6.04, 6.82, 3.79], [1.93, 7.51, 0.96], [8.82, 9.46, 3.03], [8.32, 3.85, 1.53], [9.31, 1.6, 2.08], [2.56, 5.25, 0.63], [7.38, 4.36, 7.41], [0.21, 5.79, 0.41], [1.3, 6.71, 6.14], [2.25, 2.43, 4.5], [6.34, 9.25, 4.19], [1.25, 1.35, 8.74], [3.91, 5.69, 2.86], [6.28, 3.05, 2.64], [4.22, 1.84, 6.07], [6.42, 4.55, 9.68], [0.19, 8.5, 4.92], [4.02, 8.93, 0.04], [5.11, 2.4, 9.14], [8.87, 4.07, 5.56], [9.75, 5.38, 7.32], [6.93, 2.06, 0.53], [6.15, 7.46, 9.8], [5.88, 7.75, 5.97], [0.45, 9.68, 1.11], [1.7, 8.79, 9.06], [9.62, 9.85, 8.84], [8.18, 1.59, 5.91], [9.21, 7.93, 10.04], [3.64, 6.86, 9.17], [1.97, 7.42, 3.74], [1.76, 8.99, 6.79], [3.94, 9.63, 6.0], [4.37, 3.39, 4.07], [8.09, 9.03, 5.73], [5.94, 0.05, 9.28], [1.2, 3.92, 6.24], [4.63, 1.02, 1.18], [9.25, 2.08, 9.85], [3.51, 7.35, 6.47], [7.82, 6.32, 6.01], [4.18, 0.78, 3.68], [2.91, 2.86, 7.79]], "Si": [[2.21, 9.92, 4.49], [8.24, 7.46, 4.02], [1.11, 5.58, 2.57], [6.3, 2.26, 7.05], [8.12, 9.99, 0.7], [8.06, 6.12, 0.79], [2.5, 0.38, 0.36], [4.82, 8.55, 7.98], [7.49, 8.63, 8.07]]}}, "density": {"method": "The volume that VASP's r²SCAN gave after the learned potential's quench.", "known_error": "Against 31 measured amorphous metals it was 3% high on average, and its root-mean-square error in a change was 9%.", "g_per_cm3": 8.16}}